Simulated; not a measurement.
{"formula": "Sr2CaPd8Pt", "space_group": "R-3m", "property": "electric field gradients and quadrupole couplings", "method": {"name": "r²SCAN", "program": "our DFT code", "known_error": "These runs use's own PAW data, which differ from the ground state's."}, "notes": ["The gradients are for atoms at rest. Vzz is the tensor's principal value of largest size. A coupling is the size of eQVzz/h, for the isotope's tabulated quadrupole moment Q (Stone, IAEA, INDC(NDS)-0833, 2021). A site's number counts its element's sites in the structure's order.", "Spin–orbit coupling is left out, which can move the gradients at and beside Pt. In our tests it moved some heavy elements' by next to nothing, and Bi's in Bi₂Se₃ by over half.", "We haven't compared a gradient at Pt with measurement, so the known error doesn't cover it."], "caution": "Some of these results are doubtful; see the notes after them.", "values": {"sites": {"Sr": {"Vzz_1e21_V_per_m2": 1.08, "asymmetry": 0.0, "isotope": "87Sr", "quadrupole_coupling_size_MHz": 7.96, "highest_NQR_line_MHz": 1.33}, "Ca": {"Vzz_1e21_V_per_m2": 3.02, "asymmetry": 0.0, "isotope": "43Ca", "quadrupole_coupling_size_MHz": 2.98, "highest_NQR_line_MHz": 0.638}, "Pd1": {"Vzz_1e21_V_per_m2": -3.24, "asymmetry": 0.0, "isotope": "105Pd", "quadrupole_coupling_size_MHz": 51.7, "highest_NQR_line_MHz": 15.5}, "Pd2": {"Vzz_1e21_V_per_m2": -6.98, "asymmetry": 0.48, "isotope": "105Pd", "quadrupole_coupling_size_MHz": 111, "highest_NQR_line_MHz": 32.1}, "Pt": {"Vzz_1e21_V_per_m2": -25.0, "asymmetry": 0.0, "Vzz_axis": "along c"}}}, "structure": {"cell": {"a": 5.413, "c": 26.94}, "sites": [["Sr", "6c", 0, 0, 0.1397], ["Ca", "3a", 0, 0, 0], ["Pd", "6c", 0, 0, 0.3323], ["Pd", "18h", 0.1664, 0.8336, 0.2504], ["Pt", "3b", 0, 0, 0.5]], "relaxed_in": "r²SCAN", "starting_structure": "a calculated one from the Open Quantum Materials Database"}, "ground_state": {"method": "r²SCAN", "program": "our DFT code", "energy_above_hull_meV_per_atom": 30, "magnetic_order": "none"}, "notes_on_the_results": {"notes": ["By Löwdin's projections in our DFT code, Pt's d orbitals hold 9.06 electrons, and dxy + dx²−y² − (dxz + dyz)/2 − dz² is +0.15, with z along the axis of Vzz. These counts move charge from anions to cations, so they compare only between sites with like neighbours, and to about 0.03 electron. A positive imbalance makes Vzz more positive, but uneven p orbitals, which aren't counted, often outweigh it.", "The gradient at Pd1, Pd2 and Pt is what is left of large parts that cancel. In our repeats of gradients over 0.3 × 10²¹ V/m² that passed our other checks, our DFT code's and VASP's sizes differed by over a quarter at 3 of 36 sites of Pd.", "At Sr, Ca, Pd1 and Pd2, a coarser mesh of k-points may change the gradient by up to a quarter, or by 0.04 × 10²¹ V/m² where it is small."]}, "run_times": {"this_property": ["Our DFT code, r²SCAN single point with electric field gradients (12 atoms, 864 k-points): 58 s on 4 vCPUs (Intel Xeon).", "Our DFT code, r²SCAN single point with electric field gradients on a coarser k-mesh as a check (12 atoms, 500 k-points): 74 s on 4 vCPUs (Intel Xeon).", "Our DFT code, r²SCAN single point (12 atoms, 500 k-points): 38 s on 4 vCPUs (AMD EPYC).", "Together these used 11 vCPU-minutes."]}}